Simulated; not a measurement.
{"step": "H2O* → OH* + H*", "covered_by": "(Cp)*, 3 in the cell, or 1.8 a nm²", "abbreviations": {"Cp": "cyclopentadienyl, C5H5"}, "face": "Ru(10-15)", "about": "Part of a network of reactions for the thermal atomic layer deposition of Ru on itself. The slab was cut from the crystal at rev-vdW-DF2's lattice (a = 2.711, c = 4.276 Å), and is 7.2 Å thick, with its lowest 50% of atoms held. It has narrow (0001) terraces, between steps of both close-packed sorts. In rev-vdW-DF2's tests of this slab with Cl, CO and an adatom, a finer k-mesh than the energies' moved an energy of adsorption by up to 0.01 eV (0.6%), a wider cell (where the site was the same) by 0.01 eV (0.6%), and more held layers by 0.13 eV (7.0%), where the percentages are of those energies' mean size.", "method": "Plane-wave PAW DFT in our DFT code. rev-vdW-DF2 made the structures and vibrations, from starts that learned potentials proposed, and r²SCAN+rVV10, optB88-vdW and RPBE are single points on those structures. optB88-vdW is close kin to rev-vdW-DF2, so their agreement shows little. RPBE has no dispersion, so it binds large fragments too weakly, to the slab and to each other. A star marks what is adsorbed. Energies are electronic, with no zero-point energy unless they say so. PET-MAD ran with D3 dispersion. The slab is Ru100, with its lowest 50 atoms held, in a cell of 1.69 nm² by 22.5 Å, with a dipole correction. Its k-mesh is 2×2 shifted for structures and 2×2 shifted for energies, which are extrapolated from a Gaussian smearing of 0.2 eV. Each energy had a search for lower electronic states. rev-vdW-DF2's also tested for a magnet, and the other methods have spin only where it found one. In a bond or a structure the slab's atoms are marked (s) and the layer's (l), and z is from the slab's highest atom under the layer alone. Atoms count as bonded within 1.22 times the sum of their covalent radii plus 0.1 Å, and hollows of different stacking aren't told apart. Wavenumbers are with the slab held still, so by the reduced mass the stretch of a bond to one of its atoms is too low, by up to about half where that atom is much the lighter. The layer is held still too, so the stretch of a heavy atom's bond to one of its light atoms can be several times too low. The layer's copies are spectators, and whatever the equation names is added to them. Every structure has that same count, which stay whole on the slab but are arranged anew, and its energy is taken against the layer alone, as its own search arranged it, which needn't be the lowest way. What is added can squeeze the spectators into the rest of a small cell, which can cost more than on a wide face at this coverage. Only a metal atom that is added, bare or in a complex, may bond to spectators, and not if one of its ligands is their like. Any other bond to one counts as another species, and so as another step. Whether such a layer would form, or last at a process's temperature, isn't tested here. Each reactant and product is at its lowest found, in a cell of its own with the whole layer.", "the_layer_alone_in_rev-vdW-DF2": {"copies_by_their_bonds": {"C to 1 Ru (×4); C to 2 Ru": 2, "C to 1 Ru (×5)": 1}}, "search": "The learned potential PET-MAD began 18 scans and 40 guesses with the bonds half made, tried tops in 64 further arrangements of the spectators, and refined the lowest. DFT tried 3 of its lowest paths, and a lower one may exist. Moves between sites, of the spectators too, are taken to be faster than the step.", "known_errors": ["Against 15 barriers of small molecules on Ru, Rh, Ir and NiAl, derived from measurements (three are those of functionals that match molecular beams, one of them RPBE), the mean absolute error was 0.41 eV (46% of the mean size) in rev-vdW-DF2, 0.50 (55%) in r²SCAN+rVV10, 0.35 (39%) in optB88-vdW and 0.16 (18%) in RPBE. On average rev-vdW-DF2 put the 7 from the gas 0.56 eV (77%) too low, the 5 splittings on the surface 0.29 eV (31%) too low and the 3 recombinations 0.28 eV (22%) too high. In rev-vdW-DF2, 29 differences between them of over 0.2 eV (0.87 on average) were 58% off, and 86% had the right sign. So rev-vdW-DF2 missed our pass mark (0.2 eV and 25%, with differences under 50% off and 85% right in sign). RPBE met it. Trends between faces are barely tested. No measured case had a halogen, a precursor or a large ligand, or was on Mo or a silicide.", "That check is of clean faces. Among spectators only two values were checked, water's binding among O on Ru and CO's barrier to burning among O on Rh (with 0.44 of a layer, against the measured 0.5), and the mean absolute error was 0.18 eV (20% of the mean size) in rev-vdW-DF2, 0.33 (37%) in r²SCAN+rVV10, 0.18 (21%) in optB88-vdW and 0.27 (30%) in RPBE. These are too few for a pass.", "A lower arrangement may exist. A fragment that is no step's reactant has seldom had such a start.", "Of 161 random states and tops on covered faces, a search twice as long from another seed found one lower by over 0.1 eV for 29 (18%), by 1.12 eV at most, and only a higher one for 25. It found one for 1 of the 2 that had none.", "In 14 random cases with no spin in the narrower cells, VASP's r²SCAN+rVV10 gave the saddles' heights over their two ends within 0.008 eV of this program's on average (1.0% of their mean size), and 0.04 eV at worst."], "outcome": "The top is a saddle that was converged on DFT's forces, with a negative curvature along its mode. DFT relaxations from its two sides gave the structures before and after it. Those could stop at 0.05 eV/Å, so either may be a shelf and no true minimum.", "top_above_the_reactants_eV": {"covered": {"rev-vdW-DF2": 0.62, "r²SCAN+rVV10": 0.69, "optB88-vdW": 0.65, "RPBE": 0.73, "range": "0.11 eV, 16% of their mean size (0.07 eV without RPBE)"}, "clean": {"rev-vdW-DF2": 0.5, "r²SCAN+rVV10": 0.54, "optB88-vdW": 0.55, "RPBE": 0.69}}, "top_above_the_free_molecule_eV": {"covered": {"rev-vdW-DF2": -0.06, "r²SCAN+rVV10": -0.11, "optB88-vdW": -0.03, "RPBE": 0.53, "range": "0.64 eV, 351% of their mean size (0.08 eV without RPBE)", "signs": "differ, but only by RPBE's"}, "clean": {"rev-vdW-DF2": -0.34, "r²SCAN+rVV10": -0.46, "optB88-vdW": -0.28, "RPBE": 0.29}}, "top_above_the_products_eV": {"covered": {"rev-vdW-DF2": 1.68, "r²SCAN+rVV10": 1.87, "optB88-vdW": 1.65, "RPBE": 1.56, "range": "0.31 eV, 18% of their mean size (0.22 eV without RPBE)"}, "clean": {"rev-vdW-DF2": 1.33, "r²SCAN+rVV10": 1.45, "optB88-vdW": 1.39, "RPBE": 1.46}}, "reaction_energy_eV": {"covered": {"rev-vdW-DF2": -1.07, "r²SCAN+rVV10": -1.18, "optB88-vdW": -1.0, "RPBE": -0.83, "range": "0.35 eV, 34% of their mean size (0.18 eV without RPBE)", "signs": "agree"}, "clean": {"rev-vdW-DF2": -0.83, "r²SCAN+rVV10": -0.91, "optB88-vdW": -0.84, "RPBE": -0.77}}, "rise_of_the_top_from_the_clean_face_eV": {"rev-vdW-DF2": 0.27, "r²SCAN+rVV10": 0.35, "optB88-vdW": 0.25, "RPBE": 0.25, "range": "0.10 eV, 36% of their mean size (0.10 eV without RPBE)", "signs": "agree"}, "rates": {"about": "By transition-state theory, at kT/h over the highest in free energy of the top and the two sides, with no tunnelling, diffusion or count of equivalent paths. Where two fragments meet, a constant is per site, and is to be multiplied by both coverages. The adsorbate's atoms vibrate harmonically on a rigid slab, with imaginary modes and those under 50 cm⁻¹ raised to that, which understates the entropy of what is loosely bound. They leave out the layer's own vibrations and the entropy of its arrangements.", "°C": [200, 300, 400], "forward": {"rev-vdW-DF2_zero_point_change_to_the_top_eV": -0.2, "rev-vdW-DF2_prefactor_over_the_top_at_300_°C_per_s": "2.5e+12", "log10_rate_constant_per_s": {"rev-vdW-DF2": [7.9, 8.7, 9.3], "r²SCAN+rVV10": [7.1, 8.0, 8.7], "optB88-vdW": [7.5, 8.4, 9.0], "RPBE": [6.7, 7.7, 8.4], "range": [1.2, 1.0, 0.9], "range_without_RPBE": [0.8, 0.7, 0.6]}}, "backward": {"rev-vdW-DF2_zero_point_change_to_the_top_eV": -0.08, "rev-vdW-DF2_prefactor_over_the_top_at_300_°C_per_s": "9.9e+12", "log10_rate_constant_per_s": {"rev-vdW-DF2": [-4.2, -1.1, 1.0], "r²SCAN+rVV10": [-6.2, -2.8, -0.4], "optB88-vdW": [-3.9, -0.9, 1.3], "RPBE": [-2.9, -0.1, 1.9], "range": [3.3, 2.7, 2.3], "range_without_RPBE": [2.3, 1.9, 1.7]}}, "from_the_gas": {"about": "Of an ideal gas that is trapped at every collision, and then either leaves or takes this step, on 15 sites a nm². It assumes a free way to where the path begins, which may be a ready hole in the layer, so the real chance may be orders of magnitude lower.", "collisions_per_site_and_s_at_10_Pa": [19000.0, 17000.0, 16000.0], "log10_chance_per_collision_if_the_way_in_is_free": {"rev-vdW-DF2": [-0.9, -1.2, -1.3], "r²SCAN+rVV10": [-0.5, -0.8, -1.0], "optB88-vdW": [-1.2, -1.4, -1.5], "RPBE": [-7.2, -6.4, -5.8], "range": [6.7, 5.6, 4.8], "range_without_RPBE": [0.7, 0.6, 0.5]}}}, "in_rev-vdW-DF2": {"apart": {"H2O*": "O to 1 Ru", "H*": "H to 3 Ru", "OH*": "O to 2 Ru"}, "along_the_path": {"before": {"eV_against_the_top_on_the_structures_mesh": -0.56, "parting_O1–H2_Å": 0.98, "bonded": "O to 1 Ru"}, "top": {"eV_against_the_top_on_the_structures_mesh": 0.0, "parting_O1–H2_Å": 1.42, "bonded": "O to 1 Ru; H to 1 Ru"}, "after": {"eV_against_the_top_on_the_structures_mesh": -0.75, "parting_O1–H2_Å": 3.22, "bonded": "O to 1 Ru; H to 3 Ru"}}, "at_the_top": {"bonds_to_the_slab_Å": {"O1–Ru(s)": [2.1], "H2–Ru(s)": [1.95]}, "own_bonds_Å": {"O1–H3": 0.98}, "bader_charge_e": -0.37, "bader_charges_e": {"O1": -1.02, "H2": 0.14, "H3": 0.52}, "work_function_eV": {"the_layer_alone": 3.99, "with_it": 4.11}, "wavenumbers_cm-1": "1165i 124 199 384 408 700 758 877 3487", "to_the_nearest_spectators_Å": ["O1–H(l) 2.71", "H3–H(l) 2.81", "O1–H(l) 3.40"], "structure_Å": "O1 0.00 0.00 1.35; H2 -0.22 -0.74 0.16; H3 -0.77 0.61 1.32; Ru(s) 1.36 0.90 0.03; Ru(s) 0.63 -0.99 -1.58; H(l) -2.02 -1.69 2.00; H(l) -3.29 -0.08 2.37; H(l) 1.12 3.03 2.44"}}, "notes": ["Some of the clean face's values are from a cell of another width."], "doubts": ["The barrier to getting through the layer from the gas has no estimate here, and may be what limits this step."], "run_times": ["a search for a fragment's layers with the learned potential PET-MAD (200 atoms): 5,025 s on 16 vCPUs (AMD EPYC).", "anneals by molecular dynamics, and relaxations with a learned potential, and not DFT (130 atoms): 131 s on one shared H100.", "relaxations with a learned potential, and not DFT (130 atoms): 1 s on one shared H100.", "rev-vdW-DF2 relaxation of a slab in our DFT code, 4 runs (130 atoms): 871 to 1,435 s each on 16 vCPUs (AMD EPYC).", "rev-vdW-DF2 single point on a slab in our DFT code, with a search for lower electronic states, 4 runs (130 to 133 atoms): 76 to 896 s each on 16 vCPUs (AMD EPYC).", "a search for a fragment's poses with the learned potential PET-MAD (103 atoms): 220 s on 16 vCPUs (Intel Xeon).", "a search for a step's saddles with the learned potential PET-MAD, 2 runs (103 to 133 atoms): 1,142 to 1,828 s each on 16 vCPUs (AMD EPYC).", "a search for a fragment's poses among spectators with the learned potential PET-MAD (133 atoms): 543 s on 16 vCPUs (AMD EPYC).", "rev-vdW-DF2 search for a saddle and its ends in our DFT code, with the learned potential PET-MAD choosing the steps (133 atoms): 1,910 s on 16 vCPUs (AMD EPYC).", "r²SCAN+rVV10 single point on a slab in our DFT code, with a search for lower electronic states, 2 runs (130 to 133 atoms): 326 to 1,019 s each on 16 vCPUs (AMD EPYC, Intel Xeon).", "optB88-vdW single point on a slab in our DFT code, with a search for lower electronic states, 2 runs (130 to 133 atoms): 95 to 98 s each on 16 vCPUs (AMD EPYC, Intel Xeon).", "RPBE single point on a slab in our DFT code, with a search for lower electronic states, 2 runs (130 to 133 atoms): 90 to 100 s each on 16 vCPUs (Intel Xeon).", "rev-vdW-DF2 force constants of an adsorbate by finite differences in our DFT code (133 atoms): 892 s on 16 vCPUs (AMD EPYC)."]}